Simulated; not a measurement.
{"formula": "Al2Cr4Se9", "space_group": "P-3c1", "property": "orbital make-up of the electronic states", "method": {"name": "r²SCAN, with Löwdin's projections of the states", "program": "our DFT code", "known_error": "In our tests on 61 crystals, our DFT code and VASP agreed within 0.05 eV on a centre and 1 point on a share nine times in ten, but another choice of orbitals often changes a share by 10 to 60% of itself, and typically moves a centre by 0.1 eV, or by 0.3 for an early metal's d and 0.7 for a metal's p."}, "notes": ["Our DFT code projects the states on free atoms' orbitals, made orthogonal by Löwdin's method, and our own script averages over energy, so counts and shares are approximate.", "A shell's centre is the mean energy of the middle 80% of its filled states, over all its element's atoms, and its marks are the means around their 10% and 90% points. Its count includes its share of the bonds, so a formally empty shell has one too.", "Energies are from the valence-band top, and states are counted down to −17 eV. A shell may have gaps between its marks, so its centre is a mean and needn't be a level. Weight in a distant band can pull a mark far out, and the centre too.", "The shares of the highest filled and the lowest empty state are means over any states that are degenerate with them. Those within 0.3 eV can differ, since a flatter band nearby can outweigh that state.", "The rest of the states lies in shells that aren't named, such as most elements' outer s, or in no orbital, as between the atoms. Most metals' empty p shells aren't projected on, so their neighbours' counts and shares take in part of that weight.", "These states are calculated without spin–orbit coupling, which would split Se 4p.", "The remaining notes are on the crystal's structure and ground state.", "r²SCAN can choose the wrong magnetic order, or give one to a crystal that really has none."], "caution": "The crystal's structure or ground state is in some doubt; see the notes after the results.", "structure": {"cell": {"a": 6.386, "c": 17.167}, "sites": [["Al", "4c", 0, 0, 0.1531], ["Cr", "4d", "1/3", "2/3", 0.012], ["Cr", "4d", "1/3", "2/3", 0.321], ["Se", "6f", 0.3083, 0, 0.25], ["Se", "12g", 0.0257, 0.3593, 0.9168]], "relaxed_in": "r²SCAN", "starting_structure": "a calculated one from the Alexandria database"}, "values": {"filled_shells": {"Al 3p": {"electrons_per_atom": 1.7, "centre_eV": null, "lower_mark_eV": null, "upper_mark_eV": -1.8}, "Cr 3d": {"electrons_per_atom": 4.7, "centre_eV": -2.32, "lower_mark_eV": -4.8, "upper_mark_eV": -1.1}, "Se 4p": {"electrons_per_atom": 4.6, "centre_eV": -2.96, "lower_mark_eV": -5.5, "upper_mark_eV": -0.9}}, "shares_within_0.3_eV_of_the_valence_band_top_percent": {"Se 4p": 83, "Cr 3d": 9, "Al 3p": 3, "the rest": 6}, "shares_within_0.3_eV_of_the_conduction_band_bottom_percent": {"Cr 3d": 63, "Se 4p": 22, "Al 3p": 1, "the rest": 14}, "shares_of_the_highest_filled_state_percent": {"Se 4p": 87, "Al 3p": 4, "Cr 3d": 2, "the rest": 7}, "shares_of_the_lowest_empty_state_percent": {"Cr 3d": 70, "Se 4p": 14, "Al 3p": 1, "the rest": 15}, "other_spins_edge_below_the_valence_band_top_eV": 0.13, "other_spins_edge_above_the_conduction_band_bottom_eV": 0.78, "top_and_bottom_have_opposite_spins": false}, "ground_state": {"method": "r²SCAN", "program": "our DFT code", "energy_above_hull_meV_per_atom": 66, "magnetic_order": "ferromagnetic"}, "notes_on_the_results": {"notes": ["Part of Al 3p lies far down, among the s bands, which pull its lower mark down to −13.5 eV, and can pull its centre too, which comes out at −7.04 eV, so neither is given as a value.", "The remaining notes are on the crystal's structure and ground state.", "The gap depends on the magnetic order: on the k-points of the final runs in r²SCAN, an order with opposed spins at +15.2 meV per Cr has a gap about 0.5 eV wider than the given order's.", "Without a U, the gap in r²SCAN of a compound with moments on an open d shell can be several times too narrow."]}, "run_times": {"this_property": ["Our DFT code, r²SCAN single point with density of states (30 atoms, 108 k-points, 400-point k-mesh for the density of states, spin-polarised): 4.1 min on 16 vCPUs (Intel Xeon)."]}}